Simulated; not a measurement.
{"material": "amorphous SiO₂/largely crystalline HfO₂ with an oxide layer of 75% Sr and 25% Ba", "family": "dipole layers between amorphous silica and largely crystalline hafnia", "design": {"dopant": "Ba", "codopant": "Sr", "share": 75}, "added_cations_1e14_per_cm2": {"Ba": 1.81, "Sr": 5.44}, "method": "Learned potentials made this structure. NEP89 quenched the two films, and PET-MAD relaxed them, and then, with every mass set to 25 u, melted the middle of the stack at 5000 K, held it at 3200 K for 4.5 ps, cooled it to 1400 K in 9 ps and then to 100 K, and relaxed it. r²SCAN at 500 eV (PAW, Γ point, dipole correction) then relaxed it for up to 12 steps, towards 0.12 eV/Å. Atoms tagged 0 stayed where the potentials put them, and those tagged 2 moved as one body. The undoped stacks' and crystalline oxides' values were calculated beforehand in the DFT code, with the same PAW files. A threshold shift is the vacuum step of a blank, which is the same stack with a layer of HfO₂, less this stack's.", "check_against_measurements": "This method missed its check: for six elements, differences between mean shifts were 0.32 V off, where 0.25 was allowed and predicting no change gives 0.44. That supports a large change's direction, and not its size. The other quantities are unchecked. No measured shift was compared for Ba. Measured with Sr alone, in other stacks: the most negative of five caps of unknown dose (Kirsch et al., Applied Physics Letters, 2008), whose shifts were 0.25 to 0.6 V in size (Sivasubramani et al., VLSI Symposium 2007).", "limits": "There is no silicon channel, gate metal or fixed charge, and the layer was put at the interface by hand. The potentials have no explicit long-range electrostatics. PET-MAD's energies favour large dipoles more than r²SCAN's do, so it probably exaggerates differences between layers. The slab's free faces can set its gap. The melt's height is fixed by an assumed volume for each oxide, which the added thickness mostly repeats.", "note": "This is one small glass. Its step scatters from glass to glass by 0.6 to 1.2 V, depending on the layer, so only the mean of many is a prediction. A state's shares are as the DFT code divides it among the atoms, and another division would give other shares.", "zero_of_the_shifts": "The blank only adds HfO₂ to HfO₂, which should shift nothing, yet its vacuum step lies 0.26 ± 0.05 V from that of the stack with no layer, for an unknown cause. So the zero of these shifts is unsure by about that much, and those from the blank were mostly more negative than the measured ones.", "threshold_shift_of_all_cells_V": {"mean": -1.08, "standard_error": 0.088, "cells": 127, "mean_from_the_stack_with_no_layer": -0.823}, "r2SCAN": {"vacuum_step_hafnia_less_silica_eV": -1.135, "slab_gap_eV": 4.051, "highest_filled_state_shares": {"O": 0.94, "Si": 0.04, "Hf": 0.0, "Sr": 0.0, "Ba": 0.02}, "lowest_empty_state_shares": {"O": 0.39, "Si": 0.0, "Hf": 0.6, "Sr": 0.01, "Ba": 0.0}, "threshold_shift_V": -0.365, "largest_force_left_eV_per_angstrom": 0.075, "dopants": {"Ba": {"effective_coordination_number": 4.04, "oxygen_bond_angstrom": 2.64, "share_of_its_oxygens_on_Si": 1.0, "share_of_its_oxygens_on_Hf": 0.25}, "Sr": {"effective_coordination_number": 5.53, "oxygen_bond_angstrom": 2.531, "share_of_its_oxygens_on_Si": 0.52, "share_of_its_oxygens_on_Hf": 0.77}}, "Si_O_Si_bridges": 38, "oxygens_on_one_Si": 20, "O_O_bonds": 0}, "structure_from_the_learned_potentials": {"cell_angstrom": [10.5, 10.5, 29.0], "elements": "O Si O O O O Si O O O Si O O O Si O O Si O Si O Si O O O Si O Si Si O Si Si O O O O Si O O O O O Si O O O O O Si Si Si Si O O O O O O O O Si O O Si Si Si O O Si O Si O O Hf O Hf Hf Hf Hf O Hf O Hf Hf O O Hf O Hf O Hf O Hf O O Hf O O O Hf O Hf O O O O O O O O O O Hf O O O O O O O O O O O Hf Hf Hf O Hf O O Hf O O O O Hf O Hf O Hf O O O Sr Sr O Sr O Sr O O O Sr Ba Ba O Sr O O", "tags": "0101000010011010010001010111010000100011110111101101010110111110100100111122112212211212121122221111122122211221212221111222122111121211122221211111111111111111", "positions_angstrom": [[2.121, 7.28, 5.122], [5.8, 9.03, 9.742], [10.264, 1.556, 7.856], [4.645, 0.806, 14.694], [2.691, 8.242, 7.611], [8.355, 8.876, 6.676], [4.831, 10.38, 6.005], [0.05, 10.174, 5.896], [3.756, 0.281, 12.255], [6.27, 8.581, 8.244], [0.687, 0.964, 6.633], [1.941, 8.095, 12.295], [8.308, 6.282, 13.704], [10.127, 7.461, 5.493], [10.498, 0.232, 11.488], [0.096, 8.623, 7.908], [5.405, 4.219, 6.271], [9.576, 5.474, 13.072], [1.073, 3.748, 7.461], [0.381, 2.865, 8.616], [3.674, 9.359, 5.427], [1.309, 0.348, 15.633], [3.021, 3.514, 5.598], [7.852, 2.143, 10.932], [0.8, 4.905, 5.138], [5.128, 4.882, 13.723], [9.22, 10.416, 10.507], [3.664, 10.359, 13.839], [0.868, 6.426, 5.705], [10.377, 6.404, 11.943], [1.425, 3.586, 5.886], [3.498, 0.993, 8.228], [4.831, 1.484, 5.531], [4.603, 10.494, 7.598], [6.532, 0.007, 9.89], [6.742, 6.724, 6.514], [9.913, 8.779, 6.446], [4.023, 2.496, 7.83], [3.495, 1.004, 9.817], [1.525, 2.684, 9.686], [7.278, 0.064, 12.383], [10.388, 4.746, 14.261], [6.857, 8.356, 6.758], [6.426, 7.955, 10.752], [10.096, 9.918, 12.867], [9.615, 3.477, 9.546], [9.004, 4.22, 12.034], [1.055, 6.288, 7.324], [5.663, 5.433, 16.693], [1.342, 6.894, 11.384], [1.317, 7.613, 8.214], [9.599, 9.691, 14.369], [0.813, 2.128, 5.483], [1.475, 10.302, 10.914], [2.126, 0.716, 7.375], [2.108, 0.192, 14.237], [2.476, 5.784, 11.749], [6.137, 9.443, 5.762], [10.182, 0.407, 15.304], [1.317, 7.223, 9.782], [3.144, 10.286, 10.849], [10.339, 1.859, 11.756], [5.199, 6.431, 13.21], [5.452, 5.758, 6.885], [7.706, 0.474, 10.906], [3.242, 7.932, 6.093], [4.287, 6.706, 6.278], [4.155, 9.139, 10.191], [4.372, 2.923, 6.287], [5.309, 5.519, 8.491], [9.299, 2.933, 11.068], [3.55, 4.801, 14.046], [2.659, 3.379, 18.193], [1.51, 1.762, 18.534], [2.626, 3.426, 21.857], [4.377, 4.84, 22.343], [8.26, 7.896, 16.189], [9.542, 8.965, 19.62], [4.376, 10.087, 22.357], [6.131, 5.952, 22.063], [6.047, 0.459, 19.689], [9.625, 3.422, 21.861], [0.876, 4.837, 22.343], [2.558, 9.066, 19.667], [0.659, 8.007, 18.637], [2.626, 0.7, 22.061], [9.38, 2.884, 19.763], [4.375, 8.713, 23.828], [10.223, 5.964, 18.818], [7.872, 3.464, 23.816], [2.874, 5.314, 18.899], [9.574, 6.576, 16.829], [9.627, 2.171, 23.445], [2.626, 8.674, 21.873], [4.373, 3.468, 23.814], [0.878, 10.085, 22.357], [8.71, 9.247, 17.577], [9.93, 1.315, 18.246], [0.775, 9.901, 20.281], [3.184, 6.957, 13.448], [6.272, 0.096, 17.784], [7.878, 4.838, 22.347], [0.876, 6.272, 23.874], [7.825, 9.977, 20.204], [4.377, 1.029, 23.874], [6.124, 3.427, 21.859], [6.124, 8.675, 21.874], [1.099, 5.285, 20.092], [7.924, 4.456, 20.264], [0.877, 1.028, 23.875], [0.879, 3.466, 23.814], [0.732, 2.398, 20.177], [2.627, 7.419, 23.452], [4.631, 4.98, 20.085], [7.882, 6.271, 23.877], [9.626, 0.694, 22.066], [6.129, 0.7, 22.063], [1.421, 5.851, 17.524], [10.108, 8.287, 15.056], [7.737, 2.029, 15.939], [8.748, 7.171, 19.549], [9.628, 5.95, 22.059], [9.625, 8.671, 21.872], [4.376, 6.273, 23.872], [6.148, 3.704, 19.626], [7.875, 10.085, 22.359], [6.127, 2.176, 23.444], [1.714, 1.728, 16.365], [0.983, 7.633, 16.475], [6.434, 4.448, 17.755], [4.089, 8.79, 13.921], [2.627, 2.176, 23.443], [5.004, 2.097, 19.417], [2.625, 5.952, 22.058], [2.784, 0.264, 18.6], [4.526, 9.734, 20.229], [8.177, 0.834, 17.356], [7.877, 1.026, 23.878], [9.628, 7.418, 23.452], [0.877, 8.713, 23.828], [6.128, 7.421, 23.454], [3.392, 7.343, 19.177], [7.872, 8.712, 23.83], [8.021, 9.463, 14.804], [6.557, 8.372, 13.084], [4.364, 1.555, 16.975], [7.584, 1.994, 19.161], [6.584, 1.867, 13.693], [5.707, 3.884, 12.624], [8.565, 4.338, 15.935], [9.686, 4.11, 18.234], [2.127, 6.862, 15.106], [5.909, 4.686, 15.218], [1.902, 4.317, 15.616], [3.478, 3.924, 10.229], [6.961, 5.548, 10.414], [6.576, 6.831, 16.63], [5.884, 7.351, 19.804], [4.146, 5.55, 17.153], [1.611, 9.529, 16.512]]}, "structure_after_r2SCAN": {"cell_angstrom": [10.5, 10.5, 29.0], "elements": "O Si O O O O Si O O O Si O O O Si O O Si O Si O Si O O O Si O Si Si O Si Si O O O O Si O O O O O Si O O O O O Si Si Si Si O O O O O O O O Si O O Si Si Si O O Si O Si O O Hf O Hf Hf Hf Hf O Hf O Hf Hf O O Hf O Hf O Hf O Hf O O Hf O O O Hf O Hf O O O O O O O O O O Hf O O O O O O O O O O O Hf Hf Hf O Hf O O Hf O O O O Hf O Hf O Hf O O O Sr Sr O Sr O Sr O O O Sr Ba Ba O Sr O O", "tags": "0101000010011010010001010111010000100011110111101101010110111110100100111122112212211212121122221111122122211221212221111222122111121211122221211111111111111111", "positions_angstrom": [[2.121, 7.28, 5.122], [5.992, 9.0, 9.771], [10.264, 1.556, 7.856], [5.151, 0.599, 14.505], [2.691, 8.242, 7.611], [8.355, 8.876, 6.676], [4.831, 10.38, 6.005], [0.05, 10.174, 5.896], [4.018, 0.272, 12.172], [6.27, 8.581, 8.244], [0.687, 0.964, 6.633], [2.271, 7.986, 12.248], [8.892, 6.118, 14.007], [10.127, 7.461, 5.493], [10.764, 0.153, 11.385], [0.096, 8.623, 7.908], [5.405, 4.219, 6.271], [10.027, 5.299, 13.113], [1.073, 3.748, 7.461], [0.381, 2.865, 8.616], [3.674, 9.359, 5.427], [1.859, 0.02, 15.574], [3.021, 3.514, 5.598], [8.106, 2.019, 10.988], [0.8, 4.905, 5.138], [5.574, 4.667, 13.354], [9.482, 10.333, 10.416], [4.145, 10.162, 13.681], [0.868, 6.426, 5.705], [10.651, 6.301, 11.967], [1.425, 3.586, 5.886], [3.498, 0.993, 8.228], [4.831, 1.484, 5.531], [4.603, 10.494, 7.598], [6.755, -0.034, 9.882], [6.742, 6.724, 6.514], [9.913, 8.779, 6.446], [4.023, 2.496, 7.83], [3.646, 0.983, 9.805], [1.566, 2.607, 9.632], [7.615, -0.109, 12.345], [10.977, 4.514, 14.131], [6.857, 8.356, 6.758], [6.702, 7.92, 10.712], [10.481, 9.78, 12.736], [9.688, 3.501, 9.603], [9.261, 4.104, 12.158], [1.055, 6.288, 7.324], [6.293, 5.024, 16.321], [1.576, 6.843, 11.34], [1.317, 7.613, 8.214], [10.179, 9.384, 14.242], [0.813, 2.128, 5.483], [1.719, 10.2, 10.814], [2.126, 0.716, 7.375], [2.596, -0.241, 14.18], [2.723, 5.712, 11.551], [6.137, 9.443, 5.762], [10.72, 0.083, 15.243], [1.344, 7.25, 9.781], [3.37, 10.23, 10.809], [10.578, 1.764, 11.736], [5.691, 6.221, 12.872], [5.452, 5.758, 6.885], [7.976, 0.355, 10.87], [3.242, 7.932, 6.093], [4.287, 6.706, 6.278], [4.367, 9.084, 10.187], [4.372, 2.923, 6.287], [5.309, 5.519, 8.491], [9.514, 2.859, 11.118], [3.997, 4.595, 13.659], [3.443, 2.989, 17.956], [2.338, 1.306, 18.295], [3.531, 3.173, 21.467], [5.282, 4.587, 21.953], [8.922, 7.36, 15.815], [10.383, 8.698, 19.223], [5.281, 9.834, 21.966], [7.036, 5.699, 21.672], [6.925, 0.168, 19.331], [10.53, 3.169, 21.471], [1.781, 4.584, 21.953], [3.489, 8.766, 19.292], [1.406, 7.547, 18.448], [3.531, 0.447, 21.67], [10.232, 2.488, 19.431], [5.28, 8.46, 23.438], [10.912, 5.609, 18.645], [8.777, 3.211, 23.425], [3.639, 4.946, 18.598], [10.272, 6.191, 16.646], [10.532, 1.918, 23.054], [3.53, 8.421, 21.483], [5.278, 3.215, 23.423], [1.782, 9.832, 21.966], [9.496, 8.803, 17.248], [10.696, 0.858, 18.014], [1.706, 9.67, 19.834], [3.65, 6.789, 13.193], [7.09, -0.243, 17.44], [8.783, 4.585, 21.956], [1.781, 6.019, 23.483], [8.718, 9.766, 19.845], [5.282, 0.776, 23.483], [7.028, 3.174, 21.469], [7.029, 8.422, 21.483], [1.899, 4.933, 19.804], [8.838, 4.212, 19.833], [1.782, 0.774, 23.484], [1.784, 3.213, 23.423], [1.575, 2.037, 19.886], [3.532, 7.166, 23.062], [5.505, 4.7, 19.698], [8.787, 6.018, 23.486], [10.531, 0.442, 21.675], [7.033, 0.447, 21.672], [2.138, 5.499, 17.287], [10.81, 7.987, 14.799], [8.398, 1.667, 15.641], [9.48, 6.928, 19.297], [10.533, 5.697, 21.668], [10.53, 8.418, 21.481], [5.281, 6.02, 23.482], [7.018, 3.392, 19.273], [8.78, 9.832, 21.968], [7.032, 1.922, 23.053], [2.302, 1.443, 16.166], [1.609, 7.302, 16.32], [7.099, 3.975, 17.298], [4.621, 8.609, 13.602], [3.532, 1.923, 23.052], [5.852, 1.806, 19.181], [3.53, 5.699, 21.667], [3.793, -0.046, 18.21], [5.419, 9.405, 19.865], [9.002, 0.381, 16.944], [8.782, 0.773, 23.488], [10.533, 7.165, 23.062], [1.782, 8.46, 23.438], [7.033, 7.168, 23.064], [4.213, 7.011, 18.779], [8.777, 8.459, 23.439], [8.628, 9.126, 14.698], [6.988, 8.238, 13.05], [5.229, 1.416, 16.762], [8.389, 1.716, 18.785], [7.056, 1.818, 13.527], [6.081, 3.695, 12.201], [9.3, 3.875, 15.863], [10.588, 3.704, 17.916], [2.825, 6.663, 14.941], [6.43, 4.358, 14.786], [2.552, 3.983, 15.432], [3.657, 3.73, 10.279], [7.117, 5.486, 10.231], [7.191, 6.418, 16.382], [6.775, 7.058, 19.402], [4.776, 5.078, 16.772], [2.098, 9.255, 16.543]]}, "run_times": ["melt and quench of 2 cells with the learned potential PET-MAD, 64 runs (160 atoms): 2,636 to 7,212 s each on 4 vCPUs (AMD EPYC, Intel Xeon).", "r²SCAN relaxation, 127 runs (160 atoms): 93 to 1,221 s each on 16 vCPUs (AMD EPYC, Intel Xeon).", "HSE06 single point, 4 runs (160 atoms): 686 to 1,504 s each on 16 vCPUs (AMD EPYC, Intel Xeon)."]}